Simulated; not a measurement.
{"formula": "Nb2S9", "space_group": "P-1", "property": "Seebeck coefficient against doping and temperature", "of": {"carriers": "electrons"}, "method": {"name": "Boltzmann equation at a constant relaxation time, on r²SCAN's bands with spin–orbit coupling and without rVV10", "program": "The DFT code and BoltzTraP2 26.3.1", "known_error": "In our only tests with gaps over 1 eV in r²SCAN, on three oxides and TiCoSb, whose gaps reach 2.2 eV, it fell short of all 14 measured coefficients, typically by a third. Our checks add no k-points between the lines that a note describes, so a value can occasionally be off by several times what they show, above all where many bands cross near an edge, as in a supercell."}, "notes": ["Each mass is that of one parabolic band with as many electrons and the same conductivity or Seebeck coefficient. Those are of the electrons alone, and count the undoped crystal's own among them.", "The values without an axis are for grains of all orientations side by side. In so low a symmetry the axes are the conductivity's principal ones, which are found anew at each doping and temperature.", "While one sign of carrier conducts, the coefficient depends on how the relaxation time changes with energy, and not on its length. The second set of values has scattering in proportion to the density of states, which in doped crystals missed measurements by more, nearly always falling short, and sometimes had the wrong sign.", "The highest power factor is sought among the dopings of 10¹⁷ to 10²¹ per cm³ that give the coefficient the carriers' own sign, and leave the Fermi level within 0.5 eV of the gap.", "Doping only moves the Fermi level in the static crystal's bands, which is crude at 10²¹ per cm³. Phonon drag and polarons are left out, and whether the crystal can be so doped or so heated isn't calculated.", "The remaining notes are on the crystal's structure and ground state.", "The gap in r²SCAN+rVV10 is typically 20 to 30% too narrow, by our tests."], "caution": "Some of these results are doubtful; see the notes after them.", "structure": {"cell": {"a": 7.793, "b": 8.143, "c": 7.886, "alpha": 98.66, "beta": 91.12, "gamma": 94.31}, "sites": [["Nb", "2i", 0.0921, 0.1371, 0.1006], ["Nb", "2i", 0.4133, 0.3958, 0.3591], ["S", "2i", 0.0087, 0.5847, 0.7934], ["S", "2i", 0.0323, 0.8592, 0.1928], ["S", "2i", 0.0916, 0.3104, 0.4102], ["S", "2i", 0.1781, 0.0031, 0.8114], ["S", "2i", 0.2301, 0.4304, 0.084], ["S", "2i", 0.3503, 0.6933, 0.4632], ["S", "2i", 0.3978, 0.0927, 0.2061], ["S", "2i", 0.4258, 0.3343, 0.6635], ["S", "2i", 0.4398, 0.7371, 0.8947]], "relaxed_in": "r²SCAN+rVV10", "starting_structure": "a guess, made by putting other elements into another crystal's structure, and relaxing or resizing it with learned potentials"}, "values": {"net_doping_per_cm3": [1e+18, 1e+19, 1e+20, 1e+21], "seebeck_coefficient_microvolt_per_K": {"300 K": [-638, -440, -247, -82], "600 K": [-718, -519, -322, -132], "900 K": [-722, -554, -356, -159]}, "seebeck_coefficient_with_scattering_by_density_of_states_microvolt_per_K": {"300 K": [-579, -381, -188, -30], "600 K": [-668, -470, -273, -92], "900 K": [-688, -521, -324, -135]}, "seebeck_coefficient_by_axis_microvolt_per_K": {"best conducting": {"300 K": [-637, -439, -245, -77], "600 K": [-716, -518, -320, -132], "900 K": [-735, -555, -357, -161]}, "second": {"300 K": [-638, -440, -248, -88], "600 K": [-720, -522, -324, -133], "900 K": [-724, -555, -357, -158]}, "third": {"300 K": [-645, -447, -254, -92], "600 K": [-721, -523, -326, -131], "900 K": [-667, -552, -354, -154]}}, "conductivity_over_relaxation_time_1e18_per_ohm_m_s": {"300 K": [0.014, 0.13, 1.3, 9.2], "600 K": [0.0086, 0.086, 0.84, 6.7], "900 K": [0.0064, 0.061, 0.6, 5.1]}, "conductivity_over_relaxation_time_by_axis_1e18_per_ohm_m_s": {"best conducting": {"300 K": [0.025, 0.25, 2.4, 17], "600 K": [0.016, 0.16, 1.5, 12], "900 K": [0.011, 0.11, 1.1, 9.1]}, "second": {"300 K": [0.01, 0.1, 0.99, 7.2], "600 K": [0.0067, 0.067, 0.66, 5.3], "900 K": [0.0051, 0.048, 0.47, 4.0]}, "third": {"300 K": [0.0053, 0.053, 0.51, 3.9], "600 K": [0.0036, 0.036, 0.35, 2.8], "900 K": [0.0027, 0.025, 0.25, 2.1]}}, "undoped_seebeck_coefficient_microvolt_per_K": {"600 K": -478, "900 K": -344}, "undoped_seebeck_coefficient_with_scattering_by_density_of_states_microvolt_per_K": {"600 K": -442, "900 K": -302}, "undoped_seebeck_coefficient_by_axis_microvolt_per_K": {"best conducting": {"600 K": -687, "900 K": -474}, "second": {"600 K": -525, "900 K": -420}, "third": {"600 K": 79, "900 K": 54}}, "undoped_conductivity_over_relaxation_time_1e18_per_ohm_m_s": {"600 K": 1.7e-05, "900 K": 0.0017}, "undoped_conductivity_over_relaxation_time_by_axis_1e18_per_ohm_m_s": {"best conducting": {"600 K": 2.7e-05, "900 K": 0.0027}, "second": {"600 K": 1.3e-05, "900 K": 0.0013}, "third": {"600 K": 1.1e-05, "900 K": 0.0011}}, "undoped_carriers_of_each_sign_per_cm3": {"600 K": 1300000000000000.0, "900 K": 1.9e+17}, "fermi_level_above_the_conduction_band_bottom_eV": {"300 K": [-0.13, -0.07, -0.01, 0.08], "600 K": [-0.33, -0.21, -0.09, 0.05], "900 K": [-0.54, -0.37, -0.19, 0.01]}, "conductivity_mass_in_electron_masses": {"300 K": [2.1, 2.1, 2.2, 3.0], "600 K": [3.3, 3.3, 3.4, 4.2], "900 K": [4.6, 4.6, 4.7, 5.6]}, "seebeck_mass_in_electron_masses": {"300 K": [3.1, 3.1, 3.1, 2.9], "600 K": [2.8, 2.8, 2.8, 2.5], "900 K": [2.5, 2.5, 2.5, 2.2]}, "highest_power_factor_over_relaxation_time_1e10_W_per_m_K2_s": {"300 K": 9.3, "600 K": 13, "900 K": 13}, "doping_at_that_power_factor_per_cm3": {"300 K": 3e+20, "600 K": 5e+20, "900 K": 7e+20}, "seebeck_coefficient_at_that_power_factor_microvolt_per_K": {"300 K": -166, "600 K": -187, "900 K": -195}, "gap_of_these_bands_eV": 1.34}, "ground_state": {"method": "r²SCAN+rVV10", "program": "dft", "energy_above_hull_meV_per_atom": 26, "magnetic_order": "none"}, "notes_on_the_results": {"notes": ["The undoped crystal's own electrons and holes change the coefficient by 10 μV/K or more up to 10¹⁸ per cm³ at 900 K, and the second set's often at heavier doping and lower temperature too. Those values hang on the gap, and on giving electrons and holes the same relaxation time. r²SCAN usually makes a gap too narrow. HSE06 gives these bands a gap of 2.04 eV.", "The bands have a gap of 1.34 eV, against a gap of 1.34 eV without spin–orbit coupling.", "Within 0.3 eV of their bottom, the conduction bands have minima at a point near k = (0.35, 0.38, 0.31) (2 valleys), at a point near k = (0.23, 0.19, 0.12) (2 valleys, 0.14 eV higher) and at the zone-boundary point k = (0.5, 0, −0.5) (one valley, 0.15 eV higher). Here k is in the reciprocal axes of the conventional cell. Valleys with a barrier of under 15 meV between them count as one. Where two bands cross, the interpolation can make the crossing look like a valley.", "The sums count the calculated bands' states within 1.2 eV of the band edges, with BoltzTraP2's limit on the Fermi function's argument (fd._FD_XMAX) set to 60. For the second set, our script finds the mean squared velocity at each energy in bins of 0.005 meV, on up to eight randomly shifted k-meshes.", "BoltzTraP2 interpolated the bands from 604 k-points that symmetry leaves distinct, and misses further points near the edges by about 1 meV. The crystal's lattice planes lie up to 8.0 Å apart, so each k-point near a band edge was put on a line of 12 across the zone, at right angles to those planes. As a check, the sums were repeated with lines of half as many, and with a Fourier series that is smoother from one line to the next, each time with other random shifts. That changes the given tables of Seebeck coefficients and conductivities by 4% or less, with a coefficient's size taken as at least 86 μV/K and at most 500.", "The undoped values hang on the gap, and the coefficient above all on the assumption that electrons and holes have the same relaxation time. At 600 K they hold only for a perfect crystal, since a real one's defects can outnumber so few carriers. At 300 K so few carriers cross the gap that they aren't given."]}, "run_times": {"this_property": ["r²SCAN single point (22 atoms, 3×3×3 k-mesh): 8 s on 4 vCPUs (AMD EPYC).", "r²SCAN single point (22 atoms, 90 k-points): 12 s on 16 vCPUs (AMD EPYC).", "r²SCAN single point with band energies, 3 runs (22 atoms, 3×3×3 k-mesh): from 7 s (bands at 15 k-points) to 18 s (bands at 107 k-points) on 16 vCPUs (AMD EPYC), summing to 35 s.", "r²SCAN+SOC single point with band energies, 2 runs (22 atoms, 3×3×3 k-mesh): 34 s (bands at 46 k-points) and 2.2 min (bands at 174 k-points) on 16 vCPUs (AMD EPYC).", "r²SCAN+SOC single point with band energies, 2 runs (22 atoms, 3×3×3 k-mesh, bands at 213 k-points): 4.3 to 7.5 min each on 16 vCPUs (Intel Xeon).", "BoltzTraP2, band interpolation and Boltzmann transport, 3 runs (22 atoms, 15 bands): from 6 s (304 irreducible k-points) to 9 s (604 irreducible k-points) on 4 vCPUs (AMD EPYC), summing to 22 s.", "BoltzTraP2, band interpolation and search for valleys (22 atoms, 15 bands, 184 irreducible k-points): 2 s on 4 vCPUs (AMD EPYC).", "Together these used 4.2 vCPU-hours."]}}